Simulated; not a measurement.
{"formula": "Ba2BN2Cl", "space_group": "R-3m", "property": "refractive index and optical absorption", "method": {"name": "r²SCAN by independent particles, moved to HSE06's gap, without excitons, local fields, phonons or spin–orbit coupling", "program": "dft", "known_error": "In our tests on 54 crystals with direct gaps over 1.2 eV, it missed the refractive index measured below the gap by 3% on average, while Abbe numbers were about a quarter too high, and absorption near the edge was often only half the measured."}, "notes": ["The onsets share the error of HSE06's gap. In our tests on 150 semiconductors to which it gave 1 to 4 eV, HSE06 missed the measured gap by 0.3 eV on average, and was up to about 1 eV too narrow in ionic ones.", "The remaining notes are on the crystal's structure and ground state.", "The gap in r²SCAN is typically 20 to 30% too narrow, by our tests."], "values": {"refractive_index_at_long_wavelengths": 1.85, "electronic_permittivity": 3.43, "refractive_index_at_589_nm": 1.9, "refractive_index_at_589_nm_by_polarisation": {"across c": 1.87, "along c": 1.96}, "birefringence_at_long_wavelengths": 0.076, "birefringence_at_589_nm": 0.088, "abbe_number": 26, "onset_of_direct_absorption_at_1_per_μm_eV": 4.54, "onset_above_band_gap_eV": 1.21, "onset_of_direct_absorption_at_10_per_μm_eV": 4.68, "direct_absorption_at_589_nm_per_μm": 0, "efficiency_of_an_ideal_solar_cell_0.5_μm_thick_by_direct_absorption_percent": 0.0}, "structure": {"cell": {"a": 4.366, "c": 26.612}, "sites": [["Ba", "6c", 0, 0, 0.25], ["B", "3a", 0, 0, 0], ["N", "6c", 0, 0, 0.0504], ["Cl", "3b", 0, 0, 0.5]], "relaxed_in": "r²SCAN", "starting_structure": "a calculated one from the Open Quantum Materials Database"}, "ground_state": {"method": "r²SCAN", "program": "dft", "energy_above_hull_meV_per_atom": 0, "magnetic_order": "none"}, "notes_on_the_results": {"notes": ["Every transition is moved up by 0.72 eV, which makes the least direct gap 4.02 eV, as in HSE06. The band gap in HSE06 is 3.33 eV, and without phonons nothing is absorbed between the two.", "The transition across r²SCAN's least direct gap, at Γ, is forbidden or nearly so: its Kane energy 2|p|²/m is under 0.01 eV. The first transition at that point whose mean Kane energy is 1 eV or more lies 1.77 eV higher.", "Direct absorption that is under 1 per μm, but can still matter in a thick piece, begins at the least direct gap of 4.02 eV.", "The polarisations' onsets lie close together: their spread, from where one reaches 1 per μm to where all do, is 0.01 eV.", "Up to 11 eV, the mean ε₂, smoothed by 0.1 eV, has 5 peaks, of which the lowest in energy and the most prominent are 2.4 at 5.2 eV, 3.1 at 6.2 eV, 5.2 at 8.4 eV and 4.4 at 9.6 eV."]}, "run_times": {"this_property": ["HSE06 single point with band energies (6 atoms, 64 k-points, bands at 2 k-points): 9 s on 16 vCPUs (Intel Xeon).", "r²SCAN single point with independent-particle optics (6 atoms, 196 k-points, 58 bands, k·p interpolation between the k-points): 25 s on 4 vCPUs (Intel Xeon).", "r²SCAN single point with independent-particle optics (6 atoms, 196 k-points, 1 k-point for the optics, 23 empty bands): 9 s on 4 vCPUs (Intel Xeon).", "Together these used 4.7 vCPU-minutes."]}}